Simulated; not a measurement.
{"formula": "Y3Ag2Ga", "space_group": "P-3m1", "property": "Bader charges", "method": {"name": "r²SCAN, with Bader's analysis of the density", "program": "our DFT code", "known_error": "In our tests on over 100 crystals, our DFT code's and VASP's mean charges of an element differed by 0.01 e in the median, and by about 0.3 e at most, in perchlorates, where our DFT code's match a calculation with all the electrons."}, "notes": ["A Bader charge is not an oxidation state: in a salt it's usually smaller, and in an alloy it also counts how the atoms share the space.", "Our own script averages the atoms' charges, and gives any maximum of the density on a bond between two like atoms of a non-metal or metalloid to those atoms.", "Electrons between the atoms, as in an electride, count as an atom's unless the density has a maximum there."], "values": {"mean_charges_e": {"Y": 1.57, "Ag": -1.52, "Ga": -1.67}, "mean_basin_volumes_Å3": {"Y": 17.2, "Ag": 29.7, "Ga": 30.5}}, "structure": {"cell": {"a": 5.105, "c": 6.266}, "sites": [["Y", "1a", 0, 0, 0], ["Y", "2d", "1/3", "2/3", 0.3368], ["Ag", "2d", "1/3", "2/3", 0.8363], ["Ga", "1b", 0, 0, 0.5]], "relaxed_in": "r²SCAN", "starting_structure": "a calculated one from the Alexandria database"}, "ground_state": {"method": "r²SCAN", "program": "our DFT code", "energy_above_hull_meV_per_atom": 23, "magnetic_order": "none"}, "run_times": {"this_property": ["Our DFT code, r²SCAN single point with Bader charges (6 atoms, 800 k-points): 17 s on 4 vCPUs (AMD EPYC)."]}}